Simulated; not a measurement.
{"material": "NiAl(110) on BeAl₂O₄(100) (olivine structure)", "family": "metal films on oxides and halides", "design": {"metal": "NiAl(110)", "substrate": "BeAl2O4(100)"}, "interface": "NiAl(110) on BeAl₂O₄(100) (olivine structure)", "metal_structure": "caesium chloride", "model": "A clean film on a clean face, at 0 K. It is strained to a common cell with at least six of its atoms to a layer, and never to a smaller one or a multiple of that, even where the two lattices match, so it usually meets the face at many different sites. The work of adhesion is the work to part them, or twice the metal's surface energy if that is less. The contact angle follows from it by the Young–Dupré equation.", "method": "r²SCAN+rVV10 with PAW at 450 eV, in the DFT code. The learned potential PET-MAD searched for the face's reconstruction and the film's placing, and DFT relaxed the lowest that it found, with the ceramic's lower half held and the film's outer layers rigid. There is no dipole correction. Each material's crystal and surface energy, and an insulator's band edges, were calculated once beforehand, and aren't among this design's timed runs.", "check_against_measurements": {"summary": "The work of adhesion was compared with published wetting, mostly read at second hand (Harding 1970, Ogino 1973, Li 1992, Gladkikh 2015, and others). Nearly all is of liquid drops, whose works were divided by 0.78, the median ratio of the liquids' measured tensions to the calculated surface energies. On 46 pairs, changes were 0.73 J/m² off, against 0.84 for predicting none, but changes of substrate alone were no better than predicting none, and Fe, Co and Ni on silica came out about 1 J/m² too low. So the least change is supported only for a change of metal. A single contact angle, fitted to all pairs, does better, at 0.60. Pairs that reacted in the laboratory were left out, though some are allowed here, such as Ti on MgO. The angle was not scored, and the height and the barrier are unchecked. Three pairs that were found later, on Y₂O₃ and BaTiO₃, were missed by 0.4 to 0.6 J/m², and leave those figures nearly as they are. Only 16 of the listed crystals were compared, so the rest are unchecked, as are films of Sb, Bi and compounds.", "properties": {"work of adhesion": {"bar": "missed, with an error in a change of 0.73 J/m² where at most 0.45 was allowed, and 73% of signs right where 80% were needed", "least_change_taken_as_resolved": "0.8 J/m²"}}, "failed": {"a work of adhesion's change between two substrates": "an error in a change of 0.68 J/m², against a bar of 0.45 and 0.60 for predicting no change"}}, "warnings": ["The film is perfectly ordered, and none of its elements is let gather at a face. Its contact angle is only formal."], "caution": "Some of these results are doubtful; see the notes after them.", "work_of_adhesion_J_per_m2": 1.4, "work_to_part_J_per_m2": 1.4, "work_to_part_before_sides_relax_J_per_m2": 2.52, "work_to_part_by_PET_MAD_J_per_m2": 0.98, "given_back_as_sides_relax_J_per_m2": {"film": 0.31, "ceramic": 0.81}, "contact_angle_degrees": 107, "metal_surface_energy_J_per_m2": 2.0, "ceramic_surface_energy_mean_of_both_faces_J_per_m2": 2.44, "first_layer_above_highest_ceramic_atom_angstrom": 1.85, "first_layer_to_nearest_ceramic_atom": {"Al–Al": {"least_angstrom": 2.55, "mean_angstrom": 2.83, "film_atoms": 8, "film_atoms_near_the_least": 6, "near_means_within_angstrom": 0.35}, "Al–O": {"least_angstrom": 1.85, "mean_angstrom": 2.54, "film_atoms": 8, "film_atoms_near_the_least": 4, "near_means_within_angstrom": 0.35}, "Al–Be": {"least_angstrom": 2.8, "mean_angstrom": 3.49, "film_atoms": 8, "film_atoms_near_the_least": 3, "near_means_within_angstrom": 0.35}, "Ni–Al": {"least_angstrom": 2.34, "mean_angstrom": 2.88, "film_atoms": 8, "film_atoms_near_the_least": 3, "near_means_within_angstrom": 0.35}, "Ni–O": {"least_angstrom": 2.55, "mean_angstrom": 2.98, "film_atoms": 8, "film_atoms_near_the_least": 2, "near_means_within_angstrom": 0.35}, "Ni–Be": {"least_angstrom": 3.24, "mean_angstrom": 3.73, "film_atoms": 8, "film_atoms_near_the_least": 3, "near_means_within_angstrom": 0.35}}, "in_the_top_angstrom_of_a_cell_of_the_bare_face": "4 O, 1 Al and 1 Be", "area_angstrom2": 96.5, "film_principal_strains": [0.0466, -0.0017], "angle_as_laid_between_film_shortest_in_plane_bond_and_face_shortest_repeat_degrees": 15.4, "k_mesh": [3, 3, 1], "electron_barrier_with_HSE06_edges_eV": 4.79, "ceramic_HSE06_gap_on_its_mesh_eV": 8.39, "barrier_range_over_the_middle_atoms_eV": 0.69, "barrier_definition": "The bulk's HSE06 conduction edge, lined up on the electrostatic potential at the slab's middle atoms, less the slab's r²SCAN+rVV10 Fermi level. The range is the span of those atoms' line-ups. That span is between single sites of a thin, relaxed slab, and isn't the mean's error. In 173 test designs the innermost atoms alone moved the mean by at most about 0.25 eV.", "bulk_HSE06_and_r2SCAN_edges_seconds_on_16_CPUs": 66, "crystals": ["BeAl₂O₄ is indexed in Pnma, with a = 9.386 Å, b = 5.464 Å, c = 4.415 Å, as DFT relaxed it. It started from the Crystallography Open Database's entry 9005861, which PET-MAD relaxed first.", "NiAl is indexed in Pm-3m, with a = 2.857 Å, as DFT relaxed it. It started from the Crystallography Open Database's entry 9008802, which PET-MAD relaxed first."], "structure_relaxed_by_PET_MAD": {"cell_angstrom": [[0.0, -8.831, 0.0], [10.928, -4.415, 0.0], [0.0, 0.0, 27.305]], "elements": ["Al", "Al", "Al", "Al", "O", "O", "O", "O", "O", "O", "O", "O", "Be", "Be", "Be", "Be", "O", "O", "O", "O", "O", "O", "O", "O", "Al", "Al", "Al", "Al", "Al", "Al", "Al", "Al", "O", "O", "O", "O", "O", "O", "O", "O", "Be", "Be", "Be", "Be", "O", "O", "O", "O", "O", "O", "O", "O", "Al", "Al", "Al", "Al", "Al", "Al", "Al", "Al", "O", "O", "O", "O", "O", "O", "O", "O", "Be", "Be", "Be", "Be", "O", "O", "O", "O", "O", "O", "O", "O", "Al", "Al", "Al", "Al", "Al", "Al", "Al", "Al", "O", "O", "O", "O", "O", "O", "O", "O", "Be", "Be", "Be", "Be", "O", "O", "O", "O", "O", "O", "O", "O", "Al", "Al", "Al", "Al", "Al", "Al", "Al", "Al", "Al", "Al", "Al", "Al", "Ni", "Ni", "Ni", "Ni", "Ni", "Ni", "Ni", "Ni", "Al", "Al", "Al", "Al", "Al", "Al", "Al", "Al", "Ni", "Ni", "Ni", "Ni", "Ni", "Ni", "Ni", "Ni", "Al", "Al", "Al", "Al", "Al", "Al", "Al", "Al", "Ni", "Ni", "Ni", "Ni", "Ni", "Ni", "Ni", "Ni", "Al", "Al", "Al", "Al", "Al", "Al", "Al", "Al", "Ni", "Ni", "Ni", "Ni", "Ni", "Ni", "Ni", "Ni"], "positions_angstrom": [[1.364, -4.686, 5.519], [1.364, -9.101, 5.519], [6.828, -4.686, 5.519], [6.828, -9.101, 5.519], [5.38, -5.501, 5.5], [5.38, -9.916, 5.5], [10.844, -5.501, 5.5], [10.844, -9.916, 5.5], [2.813, -5.5, 5.5], [2.813, -9.916, 5.5], [8.277, -5.5, 5.5], [8.277, -9.916, 5.5], [4.097, -4.747, 6.069], [4.097, -9.162, 6.069], [9.56, -4.747, 6.069], [9.56, -9.162, 6.069], [4.097, -7.661, 6.333], [4.097, -3.246, 6.333], [9.561, -7.661, 6.333], [9.561, -12.077, 6.333], [1.365, -7.681, 6.449], [1.365, -3.266, 6.449], [6.829, -7.681, 6.449], [6.829, -3.266, 6.449], [5.394, -6.652, 7.04], [5.394, -2.237, 7.04], [10.858, -6.652, 7.04], [10.858, -11.068, 7.04], [2.8, -6.652, 7.04], [2.8, -2.237, 7.04], [8.264, -6.652, 7.04], [8.264, -11.068, 7.04], [4.097, -5.509, 7.7], [4.097, -9.924, 7.7], [9.561, -5.509, 7.7], [9.561, -9.924, 7.7], [1.365, -5.653, 7.851], [1.365, -1.238, 7.851], [6.829, -5.653, 7.851], [6.829, -10.069, 7.851], [1.365, -8.529, 8.078], [1.365, -4.114, 8.078], [6.829, -8.529, 8.078], [6.829, -4.114, 8.078], [0.095, -7.742, 8.639], [0.095, -3.327, 8.639], [5.559, -7.742, 8.639], [5.559, -3.327, 8.639], [2.635, -7.742, 8.64], [2.635, -3.327, 8.64], [8.099, -7.742, 8.64], [8.099, -3.327, 8.64], [4.098, -8.807, 9.202], [4.098, -4.392, 9.202], [9.562, -8.807, 9.202], [9.562, -4.392, 9.202], [1.37, -6.588, 9.637], [1.366, -2.181, 9.644], [6.841, -6.587, 9.662], [6.806, -11.016, 9.639], [5.372, -5.546, 10.19], [5.403, -9.916, 10.23], [10.826, -5.553, 10.222], [10.83, -9.958, 10.221], [2.825, -5.527, 10.201], [2.84, -9.954, 10.204], [8.26, -5.53, 10.236], [8.278, -9.981, 10.185], [4.079, -6.317, 10.829], [4.128, -1.886, 10.844], [9.538, -6.321, 10.863], [9.577, -10.765, 10.833], [4.11, -7.859, 10.977], [4.127, -3.445, 10.942], [9.513, -7.889, 10.957], [9.551, -12.309, 10.94], [1.39, -7.699, 11.14], [1.37, -3.284, 11.136], [6.852, -7.624, 11.33], [6.787, -3.211, 11.227], [5.497, -8.788, 11.855], [5.501, -4.439, 11.688], [0.04, -4.432, 11.803], [0.039, -0.032, 11.788], [2.691, -8.856, 11.754], [2.691, -4.391, 11.786], [8.133, -8.918, 11.662], [8.141, -4.405, 11.847], [4.091, -5.467, 12.349], [4.117, -9.892, 12.362], [9.541, -5.524, 12.395], [9.533, -9.907, 12.395], [1.39, -5.419, 12.541], [1.385, -1.004, 12.542], [6.746, -5.318, 12.57], [6.862, -9.72, 12.614], [1.334, -6.941, 12.661], [1.377, -2.534, 12.708], [6.745, -6.803, 12.925], [6.867, -11.265, 12.786], [0.067, -7.681, 13.242], [0.035, -3.271, 13.237], [5.376, -7.547, 13.554], [5.612, -2.965, 13.685], [2.641, -7.73, 13.389], [2.745, -3.234, 13.29], [7.975, -7.168, 13.926], [8.158, -3.241, 13.332], [3.916, -6.492, 13.735], [4.024, -2.127, 13.743], [9.668, -6.669, 13.732], [9.606, -11.175, 13.647], [6.12, -11.647, 15.49], [5.106, -7.844, 15.559], [3.481, -12.692, 15.814], [10.46, -14.157, 15.9], [9.138, -10.283, 16.012], [7.695, -15.414, 15.668], [13.241, -12.994, 15.128], [11.833, -18.14, 15.739], [5.493, -14.132, 15.929], [4.108, -10.116, 15.926], [3.012, -6.247, 15.938], [9.912, -16.636, 16.024], [8.41, -12.751, 15.805], [6.97, -9.264, 15.982], [12.515, -15.53, 15.908], [11.116, -11.734, 15.829], [7.006, -13.438, 17.698], [5.608, -9.606, 17.815], [4.289, -14.566, 17.878], [11.172, -16.13, 17.85], [9.737, -12.31, 17.798], [8.372, -8.456, 17.8], [2.879, -10.681, 17.853], [12.465, -11.234, 17.778], [4.946, -12.068, 17.755], [3.591, -8.199, 17.746], [13.157, -17.595, 17.838], [9.019, -14.818, 17.799], [7.63, -11.02, 17.783], [6.334, -15.96, 17.708], [11.826, -13.641, 17.802], [10.49, -9.766, 17.875], [6.329, -11.504, 19.784], [4.963, -7.641, 19.784], [3.597, -12.608, 19.784], [10.427, -14.264, 19.784], [9.061, -10.4, 19.784], [7.695, -15.368, 19.784], [13.159, -13.16, 19.784], [11.793, -18.128, 19.784], [5.646, -13.988, 19.784], [4.28, -10.124, 19.784], [2.914, -6.261, 19.784], [9.744, -16.748, 19.784], [8.378, -12.884, 19.784], [7.012, -9.021, 19.784], [12.476, -15.644, 19.784], [11.11, -11.78, 19.784], [7.012, -13.436, 21.805], [5.646, -9.573, 21.805], [4.28, -14.54, 21.805], [11.11, -16.196, 21.805], [9.744, -12.332, 21.805], [8.378, -8.469, 21.805], [2.914, -10.676, 21.805], [12.476, -11.228, 21.805], [4.963, -12.056, 21.805], [3.597, -8.193, 21.805], [13.159, -17.576, 21.805], [9.061, -14.816, 21.805], [7.695, -10.952, 21.805], [6.329, -15.92, 21.805], [11.793, -13.712, 21.805], [10.427, -9.848, 21.805]]}, "structure_relaxed_by_DFT": {"cell_angstrom": [[0.0, -8.831, 0.0], [10.928, -4.415, 0.0], [0.0, 0.0, 27.305]], "elements": ["Al", "Al", "Al", "Al", "O", "O", "O", "O", "O", "O", "O", "O", "Be", "Be", "Be", "Be", "O", "O", "O", "O", "O", "O", "O", "O", "Al", "Al", "Al", "Al", "Al", "Al", "Al", "Al", "O", "O", "O", "O", "O", "O", "O", "O", "Be", "Be", "Be", "Be", "O", "O", "O", "O", "O", "O", "O", "O", "Al", "Al", "Al", "Al", "Al", "Al", "Al", "Al", "O", "O", "O", "O", "O", "O", "O", "O", "Be", "Be", "Be", "Be", "O", "O", "O", "O", "O", "O", "O", "O", "Al", "Al", "Al", "Al", "Al", "Al", "Al", "Al", "O", "O", "O", "O", "O", "O", "O", "O", "Be", "Be", "Be", "Be", "O", "O", "O", "O", "O", "O", "O", "O", "Al", "Al", "Al", "Al", "Al", "Al", "Al", "Al", "Al", "Al", "Al", "Al", "Ni", "Ni", "Ni", "Ni", "Ni", "Ni", "Ni", "Ni", "Al", "Al", "Al", "Al", "Al", "Al", "Al", "Al", "Ni", "Ni", "Ni", "Ni", "Ni", "Ni", "Ni", "Ni", "Al", "Al", "Al", "Al", "Al", "Al", "Al", "Al", "Ni", "Ni", "Ni", "Ni", "Ni", "Ni", "Ni", "Ni", "Al", "Al", "Al", "Al", "Al", "Al", "Al", "Al", "Ni", "Ni", "Ni", "Ni", "Ni", "Ni", "Ni", "Ni"], "positions_angstrom": [[1.364, -4.686, 5.519], [1.364, -9.101, 5.519], [6.828, -4.686, 5.519], [6.828, -9.101, 5.519], [5.38, -5.501, 5.5], [5.38, -9.916, 5.5], [10.844, -5.501, 5.5], [10.844, -9.916, 5.5], [2.813, -5.5, 5.5], [2.813, -9.916, 5.5], [8.277, -5.5, 5.5], [8.277, -9.916, 5.5], [4.097, -4.747, 6.069], [4.097, -9.162, 6.069], [9.56, -4.747, 6.069], [9.56, -9.162, 6.069], [4.097, -7.661, 6.333], [4.097, -3.246, 6.333], [9.561, -7.661, 6.333], [9.561, -12.077, 6.333], [1.365, -7.681, 6.449], [1.365, -3.266, 6.449], [6.829, -7.681, 6.449], [6.829, -3.266, 6.449], [5.394, -6.652, 7.04], [5.394, -2.237, 7.04], [10.858, -6.652, 7.04], [10.858, -11.068, 7.04], [2.8, -6.652, 7.04], [2.8, -2.237, 7.04], [8.264, -6.652, 7.04], [8.264, -11.068, 7.04], [4.097, -5.509, 7.7], [4.097, -9.924, 7.7], [9.561, -5.509, 7.7], [9.561, -9.924, 7.7], [1.365, -5.653, 7.851], [1.365, -1.238, 7.851], [6.829, -5.653, 7.851], [6.829, -10.069, 7.851], [1.365, -8.529, 8.078], [1.365, -4.114, 8.078], [6.829, -8.529, 8.078], [6.829, -4.114, 8.078], [0.095, -7.742, 8.639], [0.095, -3.327, 8.639], [5.559, -7.742, 8.639], [5.559, -3.327, 8.639], [2.635, -7.742, 8.64], [2.635, -3.327, 8.64], [8.099, -7.742, 8.64], [8.099, -3.327, 8.64], [4.098, -8.807, 9.202], [4.098, -4.392, 9.202], [9.562, -8.807, 9.202], [9.562, -4.392, 9.202], [1.369, -6.588, 9.636], [1.363, -2.182, 9.64], [6.831, -6.582, 9.665], [6.804, -11.015, 9.632], [5.371, -5.536, 10.202], [5.398, -9.916, 10.228], [10.823, -5.554, 10.213], [10.825, -9.96, 10.212], [2.824, -5.527, 10.199], [2.836, -9.952, 10.201], [8.256, -5.532, 10.231], [8.27, -9.981, 10.179], [4.082, -6.311, 10.834], [4.122, -1.886, 10.841], [9.534, -6.326, 10.856], [9.568, -10.767, 10.826], [4.106, -7.856, 10.976], [4.12, -3.442, 10.938], [9.505, -7.893, 10.944], [9.544, -12.312, 10.926], [1.384, -7.702, 11.135], [1.363, -3.291, 11.122], [6.845, -7.629, 11.326], [6.789, -3.216, 11.208], [5.488, -8.789, 11.856], [5.49, -4.419, 11.724], [0.03, -4.438, 11.789], [0.029, -0.031, 11.778], [2.683, -8.855, 11.751], [2.684, -4.392, 11.776], [8.124, -8.922, 11.654], [8.137, -4.414, 11.833], [4.082, -5.467, 12.354], [4.109, -9.886, 12.36], [9.537, -5.53, 12.38], [9.523, -9.919, 12.373], [1.383, -5.425, 12.525], [1.373, -1.009, 12.522], [6.747, -5.326, 12.555], [6.853, -9.727, 12.606], [1.32, -6.945, 12.659], [1.362, -2.538, 12.69], [6.748, -6.802, 12.921], [6.857, -11.276, 12.743], [0.044, -7.679, 13.218], [0.021, -3.28, 13.207], [5.366, -7.548, 13.557], [5.576, -3.019, 13.585], [2.632, -7.739, 13.385], [2.728, -3.232, 13.265], [7.976, -7.156, 13.923], [8.146, -3.246, 13.314], [3.892, -6.491, 13.74], [4.006, -2.135, 13.725], [9.675, -6.671, 13.72], [9.588, -11.174, 13.64], [6.099, -11.735, 15.398], [5.125, -7.893, 15.499], [3.497, -12.7, 15.804], [10.44, -14.166, 15.878], [9.179, -10.241, 15.981], [7.717, -15.441, 15.666], [13.242, -12.985, 15.141], [11.837, -18.139, 15.728], [5.487, -14.172, 15.927], [4.135, -10.149, 15.912], [3.029, -6.247, 15.948], [9.952, -16.616, 16.03], [8.429, -12.668, 15.781], [6.916, -9.396, 15.935], [12.552, -15.506, 15.905], [11.131, -11.753, 15.843], [7.021, -13.442, 17.65], [5.605, -9.616, 17.795], [4.296, -14.566, 17.868], [11.187, -16.101, 17.84], [9.747, -12.3, 17.776], [8.362, -8.456, 17.747], [2.904, -10.674, 17.836], [12.471, -11.218, 17.751], [4.954, -12.084, 17.75], [3.596, -8.192, 17.729], [13.167, -17.583, 17.811], [9.023, -14.815, 17.798], [7.641, -11.016, 17.763], [6.315, -15.984, 17.662], [11.864, -13.616, 17.744], [10.502, -9.734, 17.864], [6.338, -11.498, 19.752], [4.972, -7.635, 19.752], [3.606, -12.602, 19.752], [10.436, -14.258, 19.752], [9.07, -10.394, 19.752], [7.704, -15.362, 19.752], [13.168, -13.154, 19.752], [11.802, -18.121, 19.752], [5.654, -13.982, 19.752], [4.289, -10.118, 19.752], [2.923, -6.255, 19.752], [9.752, -16.742, 19.752], [8.386, -12.878, 19.752], [7.02, -9.015, 19.752], [12.484, -15.638, 19.752], [11.118, -11.774, 19.752], [7.02, -13.43, 21.772], [5.654, -9.566, 21.772], [4.288, -14.534, 21.772], [11.118, -16.19, 21.772], [9.752, -12.326, 21.772], [8.386, -8.463, 21.772], [2.923, -10.67, 21.772], [12.484, -11.222, 21.772], [4.972, -12.05, 21.772], [3.606, -8.187, 21.772], [13.168, -17.57, 21.772], [9.07, -14.81, 21.772], [7.704, -10.946, 21.772], [6.338, -15.914, 21.772], [11.802, -13.706, 21.772], [10.436, -9.842, 21.772]]}, "notes_on_the_results": {"warnings": ["The ceramic's top, from which the height is taken, is at its highest O, and 0.58 Å above the bare face's. Of the atoms in its outer 1 Å, 4 of 16 O have risen by 0.10 to 0.58 Å, 4 of 4 Al have risen by 0.32 to 0.42 Å, 1 of 4 Be has risen by 0.14 Å, 2 of 16 O have sunk by 0.12 to 0.13 Å and 1 of 4 Be has sunk by 0.12 Å. The rest have kept their heights within 0.1 Å."]}, "run_times": ["search of a film's placings with PET-MAD (176 atoms): 284 s on 16 vCPUs (AMD EPYC).", "r²SCAN+rVV10 relaxation of a slab, 5 runs (64 to 176 atoms): 72 to 556 s each on 16 vCPUs (AMD EPYC).", "r²SCAN+rVV10 levels of a slab (176 atoms): 115 s on 16 vCPUs (Intel Xeon)."]}